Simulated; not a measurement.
{"formula": "Ti3O5(SO3)", "space_group": "P1", "property": "band gap", "method": {"name": "HSE06, without phonons or spin–orbit coupling, but for the values that name the coupling", "program": "dft", "known_error": "In our tests on 25 oxides of early transition metals to which it gave 2 to 4 eV, HSE06 missed the measured gap, mostly an edge of absorption, by 0.4 eV on average, and was usually too wide."}, "notes": ["HSE06's band edges were sought on its k-mesh, at points where the ground state's bands lie at or near their edges, and where its own levels pointed to a narrower gap. So a place that symmetry doesn't fix is usually taken from those bands, and is only rough.", "Coordinates of k are in the reciprocal axes of the conventional cell."], "structure": {"cell": {"a": 5.14, "b": 5.273, "c": 6.255, "alpha": 86.02, "beta": 78.23, "gamma": 68.89}, "sites": [["Ti", "1a", 0, 0, 0], ["Ti", "1a", 0.1986, 0.9454, 0.5166], ["Ti", "1a", 0.451, 0.3353, 0.7093], ["S", "1a", 0.7917, 0.5389, 0.2192], ["O", "1a", 0.0898, 0.9064, 0.2694], ["O", "1a", 0.2304, 0.7107, 0.7821], ["O", "1a", 0.2583, 0.1803, 0.9127], ["O", "1a", 0.3558, 0.202, 0.4859], ["O", "1a", 0.5664, 0.6159, 0.4375], ["O", "1a", 0.6921, 0.3523, 0.1011], ["O", "1a", 0.7223, 0.7969, 0.084], ["O", "1a", 0.8365, 0.135, 0.705]], "relaxed_in": "r²SCAN+U (U = 1.4 eV on Ti)", "starting_structure": "a calculated one from the Alexandria database"}, "values": {"band_gap_eV": 3.55, "gap_type": "indirect", "valence_top_at": "near k = (0.06, −0.35, 0.49)", "conduction_bottom_at": "zone-boundary point k = (0.5, 0.5, 0)", "least_direct_gap_eV": 3.67, "least_direct_gap_at": "zone-boundary point k = (0.5, 0.5, 0)", "band_gap_with_spin_orbit_eV": 3.55}, "ground_state": {"method": "r²SCAN+U", "program": "dft", "energy_above_hull_meV_per_atom": 128, "band_gap_eV": 2.62, "magnetic_order": "none"}, "notes_on_the_results": {"notes": ["Spin–orbit coupling doesn't change the gap in r²SCAN on this structure, and so is taken not to change HSE06's."]}, "run_times": {"this_property": ["HSE06 single point with band energies (12 atoms, 75 k-points, bands at 9 k-points): 16 s on 16 vCPUs (AMD EPYC).", "r²SCAN single point (12 atoms, 75 k-points): 12 s on 4 vCPUs (AMD EPYC).", "r²SCAN single point (12 atoms, 280 k-points): 16 s on 16 vCPUs (Intel Xeon).", "r²SCAN single point with band energies (12 atoms, 75 k-points, bands at 231 k-points): 10 s on 16 vCPUs (AMD EPYC).", "r²SCAN single point with band energies, 2 runs (12 atoms, 75 k-points): 19 s (bands at 38 k-points) and 35 s (bands at 30 k-points) on 4 vCPUs (AMD EPYC).", "r²SCAN+SOC single point with band energies (12 atoms, 75 k-points, with a search for the band edges over many further k-points): 19 s on 16 vCPUs (AMD EPYC).", "Together these used 21 vCPU-minutes.", "Of these, the runs added for a hybrid functional (methods run: HSE06) used 4.3 vCPU-minutes.", "Of these, the runs added for a study of the band edges with spin–orbit coupling (methods run: r²SCAN, r²SCAN+SOC) used 16 vCPU-minutes.", "A calculation may also rest on runs that weren't added for it."]}}